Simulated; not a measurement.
{"formula": "CdZn3O4", "space_group": "P3m1", "property": "vacancy", "of": {"defect": "Cd vacancy", "charge": 0}, "method": {"name": "r²SCAN supercell, relaxed in a fixed cell", "program": "dft", "known_error": "In 25 pure metals the vacancy's energy was 0.3 eV from the measured one on average and up to 1.1 eV off, and five vacancies other than O's in compounds with a gap were 0.2 to 1.1 eV too low; no alloy or metallic compound was checked, and of magnetic compounds only two oxides, whose O vacancies were 0.3 and 0.9 eV too high."}, "notes": ["Those differ slightly, which adds to the error of any difference between the runs, and can by itself fail a check.", "It is in a supercell of 96 atoms that repeats every 10.9 Å.", "In the compound the chemical potential of Cd is at most its element's, and wherever it is lower, the vacancy costs less by as much.", "Only the neutral defect was calculated, though in a crystal with a gap a charged one may cost less.", "The remaining notes are on the crystal's structure and ground state.", "The gap of an oxide of Zn, Cd, In or tetravalent Sn in r²SCAN is often half the real one."], "caution": "Some of these results are doubtful; see the notes after them.", "values": {"formation_energy_with_its_atom_put_in_its_element_eV": 4.61, "the_same_with_no_atom_moved_eV": 5.19, "element_as": "hcp Cd (space group P6_3/mmc)", "change_of_net_moment_muB": 2.0}, "structure": {"cell": {"a": 3.299, "c": 10.877}, "sites": [["Cd", "1a", 0, 0, 0], ["Zn", "1a", 0, 0, 0.4951], ["Zn", "1b", "1/3", "2/3", 0.2587], ["Zn", "1b", "1/3", "2/3", 0.7311], ["O", "1a", 0, 0, 0.2029], ["O", "1a", 0, 0, 0.6755], ["O", "1b", "1/3", "2/3", 0.4393], ["O", "1b", "1/3", "2/3", 0.9098]], "relaxed_in": "r²SCAN", "starting_structure": "a calculated one from the Materials Project"}, "ground_state": {"method": "r²SCAN", "program": "dft", "energy_above_hull_meV_per_atom": 56, "magnetic_order": "none"}, "notes_on_the_results": {"notes": ["Relaxing moves the nearest atoms: 4 O by between 0.14 Å inwards and 0.16 Å outwards.", "The crystal's gap in r²SCAN is 0.59 eV, and the vacancy leaves 2.0 empty states in it, about 0.2 eV above the valence band.", "Many real oxides, nitrides and halides trap a hole on one or two anions beside a cation's vacancy, and a functional without exact exchange tends to spread it. So such a vacancy's empty levels may lie much deeper in the gap, and nothing here shows that it is a shallow acceptor.", "A learned potential (PET-OMat) gave DFT its first guess, and found no other low minimum by pushing the atoms around this vacancy. Two further starting structures for DFT had a new bond between two of the vacancy's anions. Those gave no clearly lower form. Also relaxed: the same site from a starting structure with bonded anions, 0.27 eV higher (its largest move is O's 0.90 Å and its shortest new contact is O–O at 1.51 Å); the same site from a starting structure with bonded anions, 0.81 eV higher (its largest move is O's 2.10 Å, its shortest new contact is O–O at 1.51 Å and its highest filled level lies about 0.2 eV above the valence band).", "The remaining notes are on the crystal's structure and ground state.", "Another structure of this formula, one from Alexandria in space group Pmn2_1, lies 31 meV per atom below the crystal."]}, "run_times": {"this_property": ["The learned potential PET-OMat, relaxations of a supercell with a vacancy (95 atoms, 1 defect position): 68 s on 16 vCPUs (AMD EPYC).", "r²SCAN relaxation in a fixed cell, 5 runs (12 k-points): from 32 s (95 atoms, 5 steps) to 97 s (95 atoms, 9 steps) on 16 vCPUs (AMD EPYC), summing to 5.4 min.", "r²SCAN single point, 8 runs (95 atoms, spin-polarised): from 42 s (12 k-points) to 2.7 min (4×4×4 k-mesh) on 16 vCPUs (AMD EPYC), summing to 9.9 min.", "r²SCAN single point, 2 runs (8 atoms): 6 s (144 k-points) and 22 s (768 k-points) on 4 vCPUs (Intel Xeon Platinum 8488C).", "r²SCAN single point, 2 runs (95 atoms, 12 k-points, spin-polarised): 5.0 to 6.0 min each on 16 vCPUs (AMD EPYC).", "Together these used 7.3 vCPU-hours.", "Its runs, timed or not, include those on the perfect crystal, but not any shared ones behind its element's energy."]}}